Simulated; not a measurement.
{"formula": "C11H11N3O3", "space_group": "P2_1", "property": "relaxed structure and formation energy", "method": {"name": "r²SCAN+rVV10", "program": "dft", "known_error": "On molecular and organic crystals with hydrogen in our tests, none with a Hubbard U, it put 14 formation energies 0.1 eV per atom below their measured enthalpies, and made volumes 5% too small, on average. Its competing phases and elements may have used any of our builds. Put on one zero, their energies agreed within 0.13 meV per atom in nine of ten, but about one magnetic run in fifty ended in another state."}, "notes": ["DFT took every step of the relaxation. No distortion of lower symmetry was looked for, except any that an order of spins or orbitals brings, so the crystal may be unstable against one.", "The hull is built from a list of measured and predicted phases of these elements, in the same method. Most of those were relaxed by a learned potential and then loosely by DFT, which in a few left the potential's cell as it was.", "The formation energy leaves out zero-point energy, which matters with so much hydrogen, and in our tests those of compounds rich in N–H bonds lay 0.06 to 0.19 eV per atom below their measured enthalpies.", "The cohesive energy is relative to free atoms, and not to free molecules.", "An organic compound can lie far above the hull and still keep, since its bonds change only over high barriers.", "The groups are judged by their atoms' distances, and leave out bonds to metals.", "A label such as C1 counts that element's sites, in the structure's order.", "The formation energy is relative to graphite, H₂ molecules, O₂ molecules and N₂ molecules.", "Our list of phases has no other structure of this formula, so none was compared."], "caution": "Some of these results are doubtful; see the notes after them.", "values": {"formation_energy_eV_per_atom": -0.147, "energy_above_hull_meV_per_atom": 308, "cohesive_energy_eV_per_atom": 4.91, "band_gap_eV": 1.81, "gap_is_direct": true, "least_direct_gap_eV": 1.81, "density_g_per_cm3": 1.54, "volume_Å3_per_atom": 9.0, "magnetic_order": "none", "covalent_groups_of_non_metals_per_formula_unit": {"C6H5NO3": 1, "C5H6N2": 1}, "dimensions_of_bonding": 0, "is_polar": true, "nearest_neighbours_Å": {"H–N": 1.01, "C–H": 1.08, "H–O": 1.13, "O–N": 1.23, "C–O": 1.31, "C–N": 1.33}, "neighbours": {"C1, C2, C8, C9, C10 and C11": "1 H at 1.08 to 1.09 Å and 2 C at 1.37 to 1.41 Å (C–C–C 120 to 121°)", "C3 and C5": "1 H at 1.08 to 1.09 Å, 1 N at 1.33 to 1.34 Å and 1 C at 1.39 to 1.41 Å (N–C–C 121 to 122°)", "C4": "1 O at 1.31 Å and 2 C at 1.41 Å", "C6 and C7": "2 C at 1.40 to 1.41 Å and 1 N at 1.35 to 1.43 Å", "H1, H3, H4, H5, H7, H8, H10 and H11": "1 C at 1.08 to 1.09 Å", "H2": "1 O at 1.13 Å and 1 N at 1.39 Å", "H6 and H9": "1 N at 1.01 Å, facing 1 O at 2.05 to 2.14 Å (N–H···O 157 to 164°)", "O1": "1 H at 1.13 Å and 1 C at 1.31 Å", "O2 and O3": "1 N at 1.23 to 1.24 Å", "N1": "2 C at 1.33 and 1.34 Å (C–N–C 121°) and 1 H at 1.39 Å", "N2": "2 O at 1.23 and 1.24 Å (122° apart) and 1 C at 1.43 Å", "N3": "2 H at 1.01 Å (119° apart) and 1 C at 1.35 Å"}, "lowest_mixture_of_other_formulas": [{"formula": "NH4CH2O2N", "space_group": "Ibam", "share_of_atoms": 0.393, "formation_energy_eV_per_atom": -0.731, "structure_is_from": "the Materials Project"}, {"formula": "C", "share_of_atoms": 0.357}, {"formula": "NH3·H2O", "space_group": "Pbca", "share_of_atoms": 0.25, "formation_energy_eV_per_atom": -0.675}], "energy_above_that_mixture_meV_per_atom": 308}, "structure": {"cell": {"a": 11.209, "b": 3.712, "c": 13.141, "beta": 112.87}, "sites": [["C", "2a", 0.0858, 0, 0.3661], ["C", "2a", 0.1297, 0.8406, 0.4686], ["C", "2a", 0.1544, 0.7286, 0.9915], ["C", "2a", 0.1739, 0.1074, 0.3188], ["C", "2a", 0.1756, 0.9818, 0.8382], ["C", "2a", 0.2624, 0.7929, 0.5277], ["C", "2a", 0.2861, 0.7802, 0.0578], ["C", "2a", 0.3059, 0.0502, 0.8982], ["C", "2a", 0.3077, 0.0562, 0.3801], ["C", "2a", 0.3515, 0.9055, 0.4838], ["C", "2a", 0.3613, 0.9538, 0.0082], ["H", "2a", -0.0169, 0.0435, 0.3215], ["H", "2a", 0.0284, 0.2802, 0.1758], ["H", "2a", 0.0627, 0.7544, 0.5048], ["H", "2a", 0.0902, 0.6023, 0.0251], ["H", "2a", 0.1287, 0.0525, 0.7519], ["H", "2a", 0.2777, 0.5473, 0.1957], ["H", "2a", 0.3612, 0.1815, 0.8572], ["H", "2a", 0.3752, 0.1365, 0.3435], ["H", "2a", 0.4266, 0.7376, 0.2138], ["H", "2a", 0.4538, 0.8695, 0.5314], ["H", "2a", 0.4623, 1.0123, 0.0573], ["O", "2a", 0.1364, 0.2562, 0.2206], ["O", "2a", 0.2268, 0.486, 0.6648], ["O", "2a", 0.4255, 0.5989, 0.6874], ["N", "2a", 0.1027, 0.827, 0.8857], ["N", "2a", 0.307, 0.6175, 0.6324], ["N", "2a", 0.3372, 0.6585, 0.163]], "relaxed_in": "r²SCAN+rVV10", "before_relaxation": {"source": "a measured one from the Crystallography Open Database", "space_group": "P2_1", "cell": {"a": 11.367, "b": 3.809, "c": 13.278, "beta": 112.89}, "sites": [["C", "2a", 0.0876, 0, 0.3657], ["C", "2a", 0.1309, 0.8439, 0.4676], ["C", "2a", 0.1565, 0.7317, 0.9923], ["C", "2a", 0.1755, 0.1066, 0.3206], ["C", "2a", 0.1769, 0.9856, 0.8423], ["C", "2a", 0.26, 0.7978, 0.525], ["C", "2a", 0.2856, 0.7813, 0.0569], ["C", "2a", 0.3041, 0.052, 0.9004], ["C", "2a", 0.3062, 0.0581, 0.3808], ["C", "2a", 0.3488, 0.9087, 0.4829], ["C", "2a", 0.3599, 0.9513, 0.009], ["H", "2a", 0.0006, 0.0346, 0.3269], ["H", "2a", 0.034, 0.2722, 0.178], ["H", "2a", 0.0732, 0.7704, 0.4973], ["H", "2a", 0.1049, 0.627, 0.0235], ["H", "2a", 0.1403, 0.052, 0.7692], ["H", "2a", 0.286, 0.5662, 0.184], ["H", "2a", 0.3524, 0.1635, 0.8671], ["H", "2a", 0.3647, 0.1276, 0.3515], ["H", "2a", 0.416, 0.7192, 0.203], ["H", "2a", 0.4358, 0.8817, 0.5235], ["H", "2a", 0.4459, 0.9962, 0.0496], ["O", "2a", 0.1389, 0.2557, 0.2219], ["O", "2a", 0.2248, 0.496, 0.6615], ["O", "2a", 0.4205, 0.6042, 0.684], ["N", "2a", 0.1036, 0.8287, 0.887], ["N", "2a", 0.3046, 0.6249, 0.6303], ["N", "2a", 0.337, 0.6623, 0.1627]]}}, "measured": ["Measured at 100 K: a = 11.367 Å, b = 3.809 Å, c = 13.278 Å and β = 112.89° (Draguta et al., CrystEngComm, 2013; COD 7210161). The relaxed volume is 4.9% smaller. In the measured cell, the relaxed fractional coordinates put every atom but H within 0.06 Å of its measured place, and every H within 0.22 Å. A measured place of H is often rough, above all where it was found with X-rays, which hardly see H and put it too near the atom that it is bonded to."], "notes_on_the_results": {"notes": ["The strongest bonds, judged by their lengths, form separate C₁₁H₁₁O₃N₃ groups, and the shortest contact between those is H–O at 2.05 Å. Between atoms other than H it is O–N at 3.03 Å.", "Started from a learned potential's guess instead, DFT ends with 14 of the 56 atoms over 0.15 Å from the places that are given, by up to 0.32 Å for H, in a cell that is strained by up to 2%. That is 72 meV lower for all 56 atoms together.", "No moments survive from a start with parallel spins.", "The band gap is direct, at a point near k = (0.3, 0, −0.06). The valence bands are as high at the zone-boundary point k = (0.5, 0, −0.5), to within 0.01 eV. The conduction bands are as low at a point near k = (0, 0.35, 0), to within 0.01 eV. Here k is in the reciprocal axes of the conventional cell.", "In our tests on crystals of molecules, so narrow a gap in r²SCAN+rVV10 was typically 25 to 40% narrower than HSE06's, which may itself be too narrow."]}, "run_times": {"relaxation_and_ground_state": ["The learned potential PET-MAD, first guess at the structure, which DFT may not use (56 atoms): 46 s on 4 vCPUs (AMD EPYC).", "r²SCAN+rVV10 single point, 2 runs (56 atoms, 18 k-points, spin-polarised): 13 to 17 s each on 16 vCPUs (AMD EPYC).", "r²SCAN+rVV10 relaxation, 6 runs (56 atoms): from 13 s (18 k-points, 2 steps) to 60 s (18 k-points, 17 steps) on 16 vCPUs (AMD EPYC), summing to 2.7 min.", "r²SCAN+rVV10 single point with band energies, 2 runs (56 atoms, 18 k-points): 21 s (bands at 39 k-points) and 24 s (bands at 73 k-points) on 16 vCPUs (AMD EPYC).", "Together these used 67 vCPU-minutes."]}}